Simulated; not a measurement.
{"formula": "VMnSi", "space_group": "P-62m", "property": "orbital make-up of the electronic states", "method": {"name": "r²SCAN, with Löwdin's projections of the states", "program": "our DFT code", "known_error": "In our tests on 61 crystals, our DFT code and VASP agreed within 0.05 eV on a centre and 1 point on a share nine times in ten, but another choice of orbitals often changes a share by 10 to 60% of itself, and typically moves a centre by 0.1 eV, or by 0.3 for an early metal's d and 0.7 for a metal's p."}, "notes": ["Our DFT code projects the states on free atoms' orbitals, made orthogonal by Löwdin's method, and our own script averages over energy, so counts and shares are approximate.", "A shell's centre is the mean energy of the middle 80% of its filled states, over all its element's atoms, and its marks are the means around their 10% and 90% points. Its count includes its share of the bonds, so a formally empty shell has one too.", "Energies are from the Fermi level, and states are counted down to −12 eV, or −17 for V 3d and Si 3p. A shell may have gaps between its marks, so its centre is a mean and needn't be a level. Weight in a distant band can pull a mark far out, and the centre too.", "Densities of states are of both spins, and are converged to about 5%, except beside narrow peaks and in dips. Those at the Fermi level are averaged over about 0.1 eV, so beside a steep edge they take in its tail.", "The rest of the states lies in shells that aren't named, such as most elements' outer s, or in no orbital, as between the atoms. Most metals' empty p shells aren't projected on, so their neighbours' counts and shares take in part of that weight.", "The remaining notes are on the crystal's structure and ground state.", "A non-collinear magnetic order, of which none was calculated, may be lower.", "r²SCAN can give a metal moments that are too large, or that the real one lacks, and can choose the wrong order."], "caution": "The crystal's structure or ground state is in some doubt; see the notes after the results.", "values": {"filled_shells": {"V 3d": {"electrons_per_atom": 4.1, "centre_eV": -1.88, "lower_mark_eV": -4.7, "upper_mark_eV": -0.4}, "Mn 3d": {"electrons_per_atom": 5.9, "centre_eV": -2.39, "lower_mark_eV": -4.5, "upper_mark_eV": -0.6}, "Si 3p": {"electrons_per_atom": 3.2, "centre_eV": -3.84, "lower_mark_eV": -6.0, "upper_mark_eV": -1.7}}, "states_at_the_fermi_level_per_eV_per_atom": 0.65, "mean_states_per_eV_per_atom_in_ranges_from_the_fermi_level": {"−1.5 to 0 eV": 0.84, "−0.3 to 0 eV": 0.71, "0 to 0.3 eV": 0.53, "0 to 1.5 eV": 0.83}, "shares_at_the_fermi_level_percent": {"V 3d": 55, "Mn 3d": 35, "Si 3p": 5, "the rest": 5}, "states_at_the_fermi_level_per_eV_per_atom_of_its_element": {"V 3d": 1.07, "Mn 3d": 0.68, "Si 3p": 0.11}}, "structure": {"cell": {"a": 6.351, "c": 3.284}, "sites": [["V", "3f", 0.4073, 0, 0], ["Mn", "3g", 0.7423, 0, 0.5], ["Si", "1a", 0, 0, 0], ["Si", "2d", "1/3", "2/3", 0.5]], "relaxed_in": "r²SCAN", "starting_structure": "a calculated one from the Alexandria database"}, "ground_state": {"method": "r²SCAN", "program": "our DFT code", "energy_above_hull_meV_per_atom": 41, "magnetic_order": "antiferromagnetic"}, "notes_on_the_results": {"notes": ["Within 1.5 eV of the Fermi level the density of states, per eV and atom and averaged over about 0.1 eV, is highest (1.75) at the upper end of that range. Within 1.5 eV of the Fermi level it is lowest (0.46) at +0.40 eV.", "The remaining notes are on the crystal's structure and ground state.", "In its magnetic order, a distortion strains the crystal by up to 0.2% and shifts atoms by up to 0.02 Å, which is averaged out in the structure that is given."]}, "run_times": {"this_property": ["Our DFT code, r²SCAN single point with density of states (18 atoms, 264 k-points, 1,320-point k-mesh for the density of states, spin-polarised): 9.3 min on 16 vCPUs (Intel Xeon)."]}}